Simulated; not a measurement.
{"formula": "YScSe3", "space_group": "C2/m", "property": "point defect", "of": {"defect": "Mg on Y's site"}, "method": {"name": "r²SCAN+rVV10 supercell at one k-point, searched from several starting structures in PBEsol, corrected for its size, and set against HSE06's band edges", "program": "VASP 6.6.1, with our DFT code for the band edges and the permittivity, and pydefect 0.10.1 for the correction", "known_error": "Twenty-four acceptors' levels were 0.26 eV from measured ones on average, and mostly too deep, and localised holes were up to 0.8 eV too deep; formation energies were 0.5 eV off for Schottky and Frenkel pairs, nearly all in halides, and a like calculation of neutral oxygen vacancies was 0.8 eV off."}, "notes": ["Charges from +1 to −1 were calculated, in a supercell of 50 atoms whose images lie 11.0 Å apart. There, at one mean-value k-point, away from Γ, VASP relaxed nine defect structures with PBEsol, and then, with r²SCAN+rVV10, the best at each charge that the defect held. A relaxation stops, often at its first step in the second functional, once it is predicted to gain under 4 meV more in the first or 8 meV in the second, and that gain is counted. One that runs out of steps may have up to 50 meV left. The size correction (after Kumagai and Oba) uses a static permittivity of 18 to 26 by axis.", "Only the nearest neighbours are listed, so longer bonds may be left out."], "caution": "Some of these results are doubtful; see the notes after them.", "structure": {"cell": {"a": 6.822, "b": 12.063, "c": 6.68, "beta": 109.79}, "sites": [["Y", "4g", 0, 0.3318, 0], ["Sc", "2a", 0, 0, 0], ["Sc", "2d", 0, 0.5, 0.5], ["Se", "4i", 0.25, 0, 0.743], ["Se", "8j", 0.244, 0.156, 0.2535]], "relaxed_in": "r²SCAN+rVV10", "starting_structure": "a calculated one from the Alexandria database"}, "values": {"host_band_gap_eV": 1.44, "stable_charges": [0, -1], "further_charges_may_be_stable": true, "transition_levels": [{"charges": "0/-1", "above_valence_band_eV": 0.02, "below_conduction_band_eV": 1.42, "kind": "hole localised at the defect"}], "formation_energy_with_fermi_level_at_valence_band_top_eV": {"+1": 1.61, "0": 1.05, "-1": 1.07}, "formation_energy_with_fermi_level_in_mid_gap_eV": 0.35, "growth_for_these_energies": {"favours_the_defect": "most", "chemical_potentials_from_elements_at_0_K_eV": {"Mg": -2.71, "Y": -5.13}, "in_equilibrium_with": ["the phases into which the crystal would decompose, in its place", "solid Y₂Se₃ from the Materials Project", "solid MgSe from the Materials Project", "solid Y₈Se₁₅ (structure by analogy)"]}, "unpaired_electrons": {"0": 1, "-1": 0}}, "ground_state": {"method": "r²SCAN+rVV10", "program": "our DFT code", "energy_above_hull_meV_per_atom": 25, "magnetic_order": "none"}, "notes_on_the_results": {"notes": ["Aligned by the mean electrostatic potential, HSE06's valence-band top lies 0.22 eV below r²SCAN+rVV10's, and its conduction-band bottom 0.23 eV above r²SCAN+rVV10's, whose gap is 0.99 eV with the supercell's settings. Unless it is said below, a deep level stays put while those edges move, so its depth changes by that edge's shift.", "At the level (0/−1) the hole is localised on a pair of Se that were 3.90 Å apart. Its energy is taken from the orbital that it empties, in the distorted cell with that orbital filled, since r²SCAN would spread it out, and moves with the valence-band top from r²SCAN to HSE06. It isn't known whether the defect can turn positive, since no starting structure put a second hole into the first one's distortion.", "At a charge of −1, it has 6 Se at 2.68 to 2.94 Å, where Y had 6 Se at 2.82 to 2.87 Å. At a charge of 0 the defect has the localised hole. It is shared by two Se, which close from 3.90 to 3.47 Å and hold 35% and 33% of its orbital.", "At a charge of +1 it or the atoms near it can rearrange, but the best such structure that was found misses being stable by 0.55 eV where it comes nearest: it has 6 Se at 2.54 to 3.01 Å, where Y had 6 Se at 2.82 to 2.87 Å, and lies 0.5 Å off the site, and 2 Se atoms have moved 0.7 to 0.8 Å towards the defect's site, and two Se have formed a bond of 2.49 Å.", "These energies put the crystal 25 meV per atom above its competing phases of other formulas, which is within the functional's error, so it is taken as level with them, which narrows the chemical potentials' range or fixes them.", "These further numbers aren't settled. The distortion that traps the hole costs 0.62 eV, so that its light would peak at 0.80 eV.", "With the Fermi level less than 0.37 eV below the conduction-band bottom its energy is below zero, so it would form until it had pushed the Fermi level back.", "The remaining notes are on the crystal's structure and ground state.", "At its size, the gap in r²SCAN+rVV10 is typically 20 to 40% too narrow, by our tests, and can be under half the real one."]}, "run_times": {"this_property": ["Our DFT code, r²SCAN single point, 2 runs (10 atoms): 8 s (36 k-points) and 21 s (180 k-points) on 4 vCPUs (AMD EPYC).", "Our DFT code, r²SCAN single point with band energies, 3 runs (10 atoms): from 12 s (80 k-points, bands at 4 k-points) to 25 s (36 k-points, bands at 68 k-points) on 4 vCPUs (AMD EPYC), summing to 50 s.", "Our DFT code, HSE06 single point (10 atoms, 4×4×4 k-mesh): 78 s on 16 vCPUs (AMD EPYC).", "Our DFT code, r²SCAN DFPT Γ-point phonons, permittivity and Born charges with their ground state (10 atoms, 4×4×4 k-mesh, further k-points of its own for the field's response): 65 s on 16 vCPUs (AMD EPYC).", "pydefect, finite-size charge corrections, 15 runs: 2 to 5 s each on 4 vCPUs, summing to 42 s.", "Its runs, timed or not, include those on the perfect crystal, and any on an element, but not those behind its hull of competing phases."]}}